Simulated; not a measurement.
{"formula": "LaAg3Au", "space_group": "I4mm", "property": "orbital make-up of the electronic states", "method": {"name": "r²SCAN, with Löwdin's projections of the states", "program": "our DFT code", "known_error": "In our tests on 61 crystals, our DFT code and VASP agreed within 0.05 eV on a centre and 1 point on a share nine times in ten, but another choice of orbitals often changes a share by 10 to 60% of itself, and typically moves a centre by 0.1 eV, or by 0.3 for an early metal's d and 0.7 for a metal's p."}, "notes": ["Our DFT code projects the states on free atoms' orbitals, made orthogonal by Löwdin's method, and our own script averages over energy, so counts and shares are approximate.", "A shell's centre is the mean energy of the middle 80% of its filled states, over all its element's atoms, and its marks are the means around their 10% and 90% points. Its count includes its share of the bonds, so a formally empty shell has one too.", "Energies are from the Fermi level, and states are counted down to −12 eV, or −17 for La 5d. A shell may have gaps between its marks, so its centre is a mean and needn't be a level. Weight in a distant band can pull a mark far out, and the centre too.", "Densities of states are of both spins, and are converged to about 5%, except beside narrow peaks and in dips. Those at the Fermi level are averaged over about 0.1 eV, so beside a steep edge they take in its tail.", "The d shell of La is wide enough to take in part of the neighbours' states, so its weight in the filled states and at the Fermi level can be too high.", "The f shell of La is empty in the free atom, so its count is mixed in from other states, and its weight in the filled states and at the Fermi level depends much on the projection.", "These states are calculated without spin–orbit coupling, which would split Au 5d."], "caution": "Some of these results are doubtful; see the notes after them.", "values": {"filled_shells": {"La 5d": {"electrons_per_atom": 2.2, "centre_eV": -2.44, "lower_mark_eV": -5.8, "upper_mark_eV": -0.2}, "La 4f": {"electrons_per_atom": 0.2, "centre_eV": -2.45, "lower_mark_eV": -5.6, "upper_mark_eV": -0.2}, "Ag 4d": {"electrons_per_atom": 9.8, "centre_eV": -4.76, "lower_mark_eV": -6.0, "upper_mark_eV": -3.5}, "Au 5d": {"electrons_per_atom": 9.6, "centre_eV": -4.94, "lower_mark_eV": -6.0, "upper_mark_eV": -3.5}}, "states_at_the_fermi_level_per_eV_per_atom": 0.41, "mean_states_per_eV_per_atom_in_ranges_from_the_fermi_level": {"−1.5 to 0 eV": 0.37, "−0.3 to 0 eV": 0.49, "0 to 0.3 eV": 0.4, "0 to 1.5 eV": 0.61}, "shares_at_the_fermi_level_percent": {"La 5d": 44, "Ag 4d": 6, "La 4f": 5, "Au 5d": 3, "the rest": 43}, "states_at_the_fermi_level_per_eV_per_atom_of_its_element": {"La 5d": 0.88, "La 4f": 0.099, "Ag 4d": 0.041, "Au 5d": 0.055}}, "structure": {"cell": {"a": 4.11, "c": 13.173}, "sites": [["La", "2a", 0, 0, 0], ["Ag", "2a", 0, 0, 0.3837], ["Ag", "4b", 0, 0.5, 0.241], ["Au", "2a", 0, 0, 0.5928]], "relaxed_in": "r²SCAN", "starting_structure": "a calculated one from the Alexandria database"}, "ground_state": {"method": "r²SCAN", "program": "our DFT code", "energy_above_hull_meV_per_atom": 56, "magnetic_order": "none"}, "notes_on_the_results": {"notes": ["Within 1.5 eV of the Fermi level the density of states, per eV and atom and averaged over about 0.1 eV, is highest (1.51) at the upper end of that range. Within 1.5 eV of the Fermi level it is lowest (0.20) at the lower end of that range.", "The rest of the states lies in shells that aren't named, such as most elements' outer s, or in no orbital, as between the atoms. At the Fermi level it is so large that the named shells are a poor description. Most metals' empty p shells aren't projected on, so their neighbours' counts and shares take in part of that weight.", "The remaining notes are on the crystal's structure and ground state.", "Another structure of this formula, one from Alexandria in space group P2_1/m, lies 39 meV per atom below the crystal."]}, "run_times": {"this_property": ["Our DFT code, r²SCAN single point with density of states (5 atoms, 9×9×9 k-mesh, 17×17×17 k-mesh for the density of states): 20 s on 16 vCPUs (AMD EPYC)."]}}